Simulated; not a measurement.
{"formula": "Rb2BiPaO6", "space_group": "Fm-3m", "property": "electric field gradients and quadrupole couplings", "method": {"name": "r²SCAN", "program": "dft", "known_error": "In our tests on 74 crystals, 83 quadrupole couplings of various elements lay typically 10% from the measured ones, and within 25% four times in five, though small ones can be far off."}, "notes": ["The gradients are for atoms at rest. Vzz is the tensor's principal value of largest size. A coupling is the size of eQVzz/h, for the isotope's tabulated quadrupole moment Q (Stone, IAEA, INDC(NDS)-0833, 2021).", "Spin–orbit coupling is left out, which can move the gradients at and beside Bi and Pa. In our tests it moved some heavy elements' by next to nothing, and Bi's in Bi₂Se₃ by over half.", "The remaining notes are on the crystal's structure and ground state.", "Few compounds of Pa have been made, so a missing competing phase is likelier than usual.", "Where empty 5f levels set the gap, that in r²SCAN can be far narrower than a hybrid functional's, and we haven't tested it against measurement.", "With spin–orbit coupling a gap in r²SCAN is usually too narrow, so it needn't be nearer the real one than the gap without."], "structure": {"cell": {"a": 8.588}, "sites": [["Rb", "8c", 0.25, 0.25, 0.25], ["Bi", "4a", 0, 0, 0], ["Pa", "4b", 0.5, 0.5, 0.5], ["O", "24e", 0.2477, 0, 0]], "relaxed_in": "r²SCAN", "starting_structure": "a calculated one from the Alexandria database"}, "values": {"sites": {"Rb": {"Vzz_1e21_V_per_m2": 0.0}, "Bi": {"Vzz_1e21_V_per_m2": 0.0}, "Pa": {"Vzz_1e21_V_per_m2": 0.0}, "O": {"Vzz_1e21_V_per_m2": 10.1, "asymmetry": 0.0, "Vzz_axis": "along ⟨100⟩ (along its bonds to Bi and Pa)", "isotope": "17O", "quadrupole_coupling_size_MHz": 6.25, "highest_NQR_line_MHz": 1.88}}}, "ground_state": {"method": "r²SCAN", "program": "dft", "energy_above_hull_meV_per_atom": 0, "magnetic_order": "none"}, "notes_on_the_results": {"notes": ["Among the atoms of O, Vzz lies along 3 different directions.", "By Löwdin's projections, O's p orbital along the axis of Vzz holds 1.45 electrons, and the two across it 1.75 each on average. These counts move charge from anions to cations, so they compare only between sites with like neighbours, and to about 0.03 electron. In our tests such counts followed large changes of a gradient, but not always those of about 10%."]}, "run_times": {"this_property": ["r²SCAN single point with electric field gradients (10 atoms, 6×6×6 k-mesh): 5 s on 4 vCPUs (Intel Xeon).", "r²SCAN single point (10 atoms, 6×6×6 k-mesh): 5 s on 4 vCPUs (Intel Xeon).", "Together these used 40 vCPU-seconds."]}}